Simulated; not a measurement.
{"formula": "MgZnF4", "space_group": "Pnc2", "property": "elastic stiffness", "method": {"name": "r²SCAN, from the stresses under strains of about 1% with the atoms relaxed, at 0 K", "program": "dft", "known_error": "In our tests of r²SCAN on semiconductors and insulators without moments, the bulk modulus was typically 6% from the measured one (167 crystals), and the shear modulus 4%, mostly too high (57)."}, "notes": ["The constants are the independent ones, in Voigt's notation, with x along a and y in the plane of a and b.", "The first three moduli are a polycrystal's, as Hill's means of Reuss's and Voigt's bounds, and they give the sound speeds and the Debye temperature. The hydrostatic bulk modulus is a single crystal's, in the limit of zero pressure. The minimum conductivity is Cahill's estimate of what vibrations alone would carry in the same solid fully disordered, at high temperature, and isn't the crystal's.", "An elastically stable crystal can still have unstable vibrations.", "The remaining notes are on the crystal's structure and ground state.", "The gap of a halide in r²SCAN is typically 25 to 35% too narrow, by our tests."], "values": {"bulk_modulus_GPa": 106, "shear_modulus_GPa": 43.5, "young_modulus_GPa": 115, "poisson_ratio": 0.32, "elastically_stable": true, "elastic_constants_GPa": {"C11": 174, "C12": 85.9, "C13": 71.6, "C22": 135, "C23": 88.2, "C33": 157, "C44": 60.3, "C55": 40.9, "C66": 51.7}, "density_g_per_cm3": 4.16, "hydrostatic_bulk_modulus_GPa": 106, "bulk_modulus_bounds_GPa": [106, 106], "shear_modulus_bounds_GPa": [41.7, 45.3], "universal_anisotropy_index": 0.44, "bulk_over_shear_modulus": 2.44, "young_moduli_along_x_y_z_GPa": [117, 70.9, 97.7], "linear_compressibilities_along_x_y_z_per_TPa": [2.66, 3.7, 3.07], "longitudinal_sound_speed_km_per_s": 6.28, "transverse_sound_speed_km_per_s": 3.23, "mean_sound_speed_km_per_s": 3.62, "debye_temperature_K": 484, "minimum_lattice_thermal_conductivity_W_per_m_K": 1.4}, "structure": {"cell": {"a": 5.096, "b": 4.63, "c": 5.606}, "sites": [["Mg", "2a", 0, 0, 0], ["Zn", "2b", 0.5, 0, 0.3183], ["F", "4c", 0.1631, 0.2331, 0.2685], ["F", "4c", 0.3268, 0.7276, 0.5407]], "relaxed_in": "r²SCAN", "starting_structure": "a calculated one from the Alexandria database"}, "ground_state": {"method": "r²SCAN", "program": "dft", "energy_above_hull_meV_per_atom": 6, "magnetic_order": "none"}, "run_times": {"this_property": ["r²SCAN relaxation in a fixed cell for the elastic constants, 6 runs (12 atoms, 150 k-points): from 12 s to 19 s (both of those: 4 steps) on 16 vCPUs (AMD EPYC), summing to 88 s."]}}